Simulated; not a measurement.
{"formula": "CaPtGaAl2", "space_group": "I4mm", "property": "plasma frequency and Fermi velocity", "method": {"name": "r²SCAN", "program": "The DFT code and BoltzTraP2 26.3.1", "known_error": "In our tests on 28 metals, its plasma frequencies missed the measured ones by 13% in the median and were mostly too high, most of all in the magnets Fe and FeSn, at 1.7 and 2.6 times the measured."}, "notes": ["BoltzTraP2 interpolated the bands from 187 irreducible k-points. The sums over the Fermi surface are at 300 K, without spin–orbit coupling. The plasma frequency is Drude's, unscreened. All electrons are taken to have one mean free path λ, which isn't calculated. Correlations that make electrons heavier are left out."], "values": {"plasma_frequency_eV": 5.73, "rms_fermi_velocity_1e5_m_per_s": 7.98, "resistivity_times_mean_free_path_1e-16_ohm_m2": 12.6, "lowest_plasma_frequency_eV": 5.65, "highest_plasma_frequency_eV": 5.9, "resistivity_times_mean_free_path_along_best_axis_1e-16_ohm_m2": 12.4, "resistivity_times_mean_free_path_along_worst_axis_1e-16_ohm_m2": 13.2}, "structure": {"cell": {"a": 4.185, "c": 10.963}, "sites": [["Ca", "2a", 0, 0, 0], ["Pt", "2a", 0, 0, 0.373], ["Ga", "2a", 0, 0, 0.6015], ["Al", "4b", 0, 0.5, 0.25]], "relaxed_in": "r²SCAN", "starting_structure": "a calculated one from the Open Quantum Materials Database"}, "ground_state": {"method": "r²SCAN", "program": "dft", "energy_above_hull_meV_per_atom": 38, "magnetic_order": "none"}, "notes_on_the_results": {"notes": ["The plasma frequency is 5.65 eV in the ab plane and 5.90 along c, with a root mean square of 5.73. On their own k-mesh, these sums have 0.38 states per eV and atom at the Fermi level.", "The resistivity times λ is 12.4 × 10⁻¹⁶ Ω m² in the ab plane and 13.2 along c, with a harmonic mean of 12.6."]}, "run_times": {"this_property": ["r²SCAN single point with band energies, 3 runs (5 atoms, 512 k-points): from 11 s (bands at 89 k-points) to 22 s (bands at 320 k-points) on 4 vCPUs (AMD EPYC), summing to 48 s.", "BoltzTraP2, band interpolation and Boltzmann transport, 2 runs (5 atoms, 4 bands): 10 s (89 irreducible k-points) and 10 s (187 irreducible k-points) on 4 vCPUs (Intel Xeon).", "Together these used 4.5 vCPU-minutes."]}}